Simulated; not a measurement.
{"formula": "Hf2Ni2AlBi", "space_group": "I-42d", "property": "orbital make-up of the electronic states", "method": {"name": "r²SCAN, with Löwdin's projections of the states", "program": "our DFT code", "known_error": "In our tests on 61 crystals, our DFT code and VASP agreed within 0.05 eV on a centre and 1 point on a share nine times in ten, but another choice of orbitals often changes a share by 10 to 60% of itself, and typically moves a centre by 0.1 eV, or by 0.3 for an early metal's d and 0.7 for a metal's p."}, "notes": ["Our DFT code projects the states on free atoms' orbitals, made orthogonal by Löwdin's method, and our own script averages over energy, so counts and shares are approximate.", "A shell's centre is the mean energy of the middle 80% of its filled states, over all its element's atoms, and its marks are the means around their 10% and 90% points. Its count includes its share of the bonds, so a formally empty shell has one too.", "Energies are from the valence-band top, and states are counted down to −12 eV, or −17 for Hf 5d, Al 3p, Bi 6s and Bi 6p. A shell may have gaps between its marks, so its centre is a mean and needn't be a level. Weight in a distant band can pull a mark far out, and the centre too.", "The shares of the highest filled and the lowest empty state are means over any states that are degenerate with them. Those within 0.3 eV can differ, since a flatter band nearby can outweigh that state.", "The rest of the states lies in shells that aren't named, such as most elements' outer s, or in no orbital, as between the atoms. Most metals' empty p shells aren't projected on, so their neighbours' counts and shares take in part of that weight.", "These states are calculated without spin–orbit coupling, which would split Bi 6p and Hf 5d.", "The remaining notes are on the crystal's structure and ground state.", "Without spin–orbit coupling, the gap in r²SCAN of a compound of Pb, Bi or Po can be far wider than the real one, as it is in PbTe and Bi₂Te₃."], "structure": {"cell": {"a": 6.054, "c": 12.095}, "sites": [["Hf", "8c", 0, 0, 0.242], ["Ni", "8d", 0.2377, 0.25, 0.125], ["Al", "4a", 0, 0, 0], ["Bi", "4b", 0, 0, 0.5]], "relaxed_in": "r²SCAN", "starting_structure": "a calculated one from the Open Quantum Materials Database"}, "values": {"filled_shells": {"Hf 5d": {"electrons_per_atom": 3.1, "centre_eV": -2.07, "lower_mark_eV": -5.3, "upper_mark_eV": -0.3}, "Ni 3d": {"electrons_per_atom": 8.8, "centre_eV": -2.12, "lower_mark_eV": -3.1, "upper_mark_eV": -1.2}, "Al 3p": {"electrons_per_atom": 2.6, "centre_eV": -2.0, "lower_mark_eV": -4.9, "upper_mark_eV": -0.4}, "Bi 6s": {"electrons_per_atom": 1.6, "centre_eV": -11.8, "lower_mark_eV": -12.3, "upper_mark_eV": -8.1}, "Bi 6p": {"electrons_per_atom": 3.6, "centre_eV": -3.47, "lower_mark_eV": -5.6, "upper_mark_eV": -0.9}}, "shares_within_0.3_eV_of_the_valence_band_top_percent": {"Hf 5d": 60, "Al 3p": 19, "Ni 3d": 11, "Bi 6p": 3, "the rest": 7}, "shares_within_0.3_eV_of_the_conduction_band_bottom_percent": {"Hf 5d": 44, "Ni 3d": 36, "Al 3p": 11, "Bi 6p": 5, "the rest": 4}, "shares_of_the_highest_filled_state_percent": {"Hf 5d": 87, "Al 3p": 3, "Bi 6p": 2, "Ni 3d": 1, "the rest": 7}, "shares_of_the_lowest_empty_state_percent": {"Ni 3d": 42, "Hf 5d": 40, "Al 3p": 10, "Bi 6p": 5, "the rest": 4}}, "ground_state": {"method": "r²SCAN", "program": "our DFT code", "energy_above_hull_meV_per_atom": 4, "magnetic_order": "none"}, "run_times": {"this_property": ["Our DFT code, r²SCAN single point with density of states (12 atoms, 6×6×6 k-mesh, 10×10×10 k-mesh for the density of states): 49 s on 16 vCPUs (AMD EPYC)."]}}